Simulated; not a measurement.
{"formula": "CNS2F5", "space_group": "P-1", "property": "relaxed structure and formation energy", "method": {"name": "r²SCAN+rVV10", "program": "dft", "known_error": "On crystals of molecules or chains in our tests, it missed measured formation enthalpies by 0.07 eV per atom and volumes by 3% on average; but in 131 F-rich crystals, r²SCAN+rVV10, mostly without a U, made every volume smaller than the measured one, by 6% on average. Its competing phases and elements may have used any of our builds. Put on one zero, their energies agreed within 0.13 meV per atom in nine of ten, but about one magnetic run in fifty ended in another state."}, "notes": ["The hull is built from a list of measured and predicted phases of these elements, in the same method. Most of those were relaxed by a learned potential and then loosely by DFT, which in a few left the potential's cell as it was.", "The cohesive energy is relative to free atoms, and not to free molecules.", "A label such as S1 counts that element's sites, in the structure's order.", "The formation energy is relative to graphite, N₂ molecules, orthorhombic S₈ and F₂ molecules.", "Our list of phases has no other structure of this formula, so none was compared.", "In a crystal of molecules, the gap in r²SCAN+rVV10 was typically 35 to 45% narrower than by G₀W₀ in our tests."], "values": {"formation_energy_eV_per_atom": -1.066, "energy_above_hull_meV_per_atom": 324, "cohesive_energy_eV_per_atom": 3.63, "band_gap_eV": 3.53, "gap_is_direct": false, "least_direct_gap_eV": 3.6, "density_g_per_cm3": 2.37, "volume_Å3_per_atom": 14.42, "magnetic_order": "none", "dimensions_of_bonding": 0, "is_polar": false, "nearest_neighbours_Å": {"C–N": 1.22, "C–S": 1.54, "S–F": 1.58}, "neighbours": {"C": "1 N at 1.22 Å and 1 S at 1.54 Å (N–C–S 174°)", "N": "1 C at 1.22 Å and 1 S at 1.68 Å (C–N–S 129°)", "S1": "1 C at 1.54 Å", "S2": "5 F (2 at 1.58, 1 at 1.59 and 2 at 1.60 Å) and 1 N at 1.68 Å", "F1, F2, F3, F4 and F5": "1 S at 1.58 to 1.60 Å"}, "lowest_mixture_of_other_formulas": [{"formula": "CF4", "space_group": "C2/c", "share_of_atoms": 0.556, "formation_energy_eV_per_atom": -2.036, "structure_is_from": "the Materials Project"}, {"formula": "S", "share_of_atoms": 0.204}, {"formula": "SF6", "space_group": "C2/m", "share_of_atoms": 0.13, "formation_energy_eV_per_atom": -1.961, "structure_is_from": "the Materials Project"}, {"formula": "N2", "space_group": "P4_2/mnm", "share_of_atoms": 0.111, "formation_energy_eV_per_atom": -0.047, "structure_is_from": "the Materials Project"}], "energy_above_that_mixture_meV_per_atom": 324}, "measured": ["Measured at an unlisted temperature: a = 4.851 Å, b = 7.407 Å, c = 7.946 Å, α = 97.47°, β = 90.67° and γ = 91.88° (Buschmann et al., Zeitschrift für anorganische und allgemeine Chemie 630, 1136, 2004; COD 1535747). The relaxed volume is 8.3% smaller. In the measured cell, the relaxed fractional coordinates put every atom within 0.19 Å of its measured place.", "Measured: volume 15.72 Å³/atom (diffraction)."], "structure": {"cell": {"a": 4.703, "b": 7.211, "c": 7.713, "alpha": 97.23, "beta": 90.16, "gamma": 89.9}, "sites": [["C", "2i", 0.1287, 0.4889, 0.2179], ["N", "2i", 0.2442, 0.6072, 0.1427], ["S", "2i", 0.0235, 0.6726, 0.7064], ["S", "2i", 0.3906, 0.811, 0.228], ["F", "2i", 0.1283, 0.8641, 0.3559], ["F", "2i", 0.2414, 0.9133, 0.0826], ["F", "2i", 0.3415, 0.2315, 0.8941], ["F", "2i", 0.4528, 0.2819, 0.6204], ["F", "2i", 0.4671, -0.0045, 0.6968]], "relaxed_in": "r²SCAN+rVV10", "before_relaxation": {"source": "a measured one from the Crystallography Open Database", "space_group": "P-1", "cell": {"a": 4.851, "b": 7.407, "c": 7.946, "alpha": 97.47, "beta": 90.67, "gamma": 91.88}, "sites": [["C", "2i", 0.1236, 0.4924, 0.2194], ["N", "2i", 0.2186, 0.6128, 0.1457], ["S", "2i", 0.0089, 0.6705, 0.706], ["S", "2i", 0.3809, 0.809, 0.2254], ["F", "2i", 0.1469, 0.8592, 0.3566], ["F", "2i", 0.2281, 0.9088, 0.0923], ["F", "2i", 0.3777, 0.2322, 0.9009], ["F", "2i", 0.459, 0.2817, 0.6353], ["F", "2i", 0.4656, 0.0058, 0.7057]]}}, "notes_on_the_results": {"notes": ["DFT reaches this structure both by itself and after a learned potential has taken the relaxation's first steps. No distortion of lower symmetry was looked for, except any that an order of spins or orbitals brings, so the crystal may be unstable against one.", "Its volume ends 8% smaller than in the measured structure from which it began. The calculation leaves out thermal and zero-point expansion.", "The strongest bonds, judged by their lengths, form separate CNS₂F₅ groups, and the shortest contact between those is F–F at 2.91 Å.", "No moments survive from a start with parallel spins.", "The band gap is indirect, from a point near k = (0.1, 0.47, −0.22) to a point near k = (0.21, 0.23, 0.17). The least direct gap lies at a point near k = (0.12, 0.3, 0.17). Here k is in the reciprocal axes of the conventional cell."]}, "run_times": {"relaxation_and_ground_state": ["r²SCAN+rVV10 single point, 2 runs (18 atoms, 36 k-points, spin-polarised): 16 to 19 s each on 4 vCPUs (Intel Xeon).", "r²SCAN+rVV10 relaxation, 3 runs (18 atoms): from 13 s (24 k-points, 5 steps) to 34 s (36 k-points, 9 steps) on 4 vCPUs (Intel Xeon), summing to 66 s.", "r²SCAN+rVV10 relaxation (18 atoms, 150 k-points, 2 steps): 13 s on 16 vCPUs (AMD EPYC).", "r²SCAN+rVV10 single point with band energies (18 atoms, 36 k-points, bands at 156 k-points): 3 s on one H100 GPU.", "r²SCAN+rVV10 single point with band energies (18 atoms, 36 k-points, bands at 45 k-points): 64 s on 4 vCPUs (AMD EPYC 7R43).", "Together these used 14 vCPU-minutes and 3 s of an H100."]}}